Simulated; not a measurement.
{"formula": "CsPbI2F", "space_group": "P4/mmm", "property": "band gap", "method": {"name": "HSE06, without phonons or spin–orbit coupling, but for the values that name the coupling", "program": "dft", "known_error": "In our tests on ten halides of Tl or Pb, HSE06 without spin–orbit coupling missed the measured gap by 0.3 eV on average, either way."}, "notes": ["The change that spin–orbit coupling makes to the gap is from HSE06 made self-consistent with it.", "In our tests on five halides of Tl or Pb, HSE06's gap with the coupling was 0.4 to 1.0 eV narrower than the measured one."], "structure": {"cell": {"a": 6.443, "c": 4.7}, "sites": [["Cs", "1a", 0, 0, 0], ["Pb", "1d", 0.5, 0.5, 0.5], ["I", "2e", 0, 0.5, 0.5], ["F", "1c", 0.5, 0.5, 0]], "relaxed_in": "r²SCAN+rVV10", "starting_structure": "a calculated one from the Alexandria database"}, "values": {"band_gap_eV": 2.2, "gap_type": "direct", "valence_top_at": "A", "conduction_bottom_at": "A", "least_direct_gap_eV": 2.2, "band_gap_with_spin_orbit_eV": 1.13, "least_direct_gap_with_spin_orbit_eV": 1.13}, "ground_state": {"method": "r²SCAN+rVV10", "program": "dft", "energy_above_hull_meV_per_atom": 82, "band_gap_eV": 1.89, "band_gap_with_spin_orbit_eV": 0.85, "magnetic_order": "none"}, "run_times": {"this_property": ["HSE06 single point with band energies, 2 runs (5 atoms): 6 s (36 k-points, bands at 1 k-point) and 8 s (54 k-points, bands at 2 k-points) on 16 vCPUs.", "HSE06+SOC single point with band energies (5 atoms, 36 k-points, bands at 1 k-point): 26 s on 16 vCPUs (Intel Xeon).", "Together these used 11 vCPU-minutes."]}}